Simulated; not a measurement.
{"material": "amorphous Ta₄₄Zr₃₃Al₂₃ oxide", "nominal_atomic_percent": {"Al": 7.41, "O": 67.79, "Ta": 14.17, "Zr": 10.63}, "how_its_cells_were_made": "The learned potential PET-MAD-S 1.6 cooled 6 melts of about 102 atoms (starting temperature 4000 to 4500 K) at 89 to 98 K/ps, with its pressure corrected to DFT's, to 45% of their starting temperature, and then to 300 K in a few ps. VASP, in r²SCAN+rVV10 without spin, then relaxed each glass's atoms and volume at 0 K. Springs kept the hot anions from pairing. So fast a quench leaves more disorder than a real glass has, and the composition may really crystallise or unmix.", "cells": 6, "density": {"method": "The volume that VASP's r²SCAN+rVV10 gave after the learned potential's quench.", "known_error": "It was 4% from the measured density (root mean square) in 45 oxide glasses and dense films.", "g_per_cm3": 6.3}, "thermal_conductivity": {"method": "Calculated by the harmonic theory of Allen and Feldman, in r²SCAN+rVV10 without spin, by our plane-wave PAW DFT code. That relaxed each cell's atoms again at its volume, to 0.003 eV/Å, and found its force constants by perturbation theory, at 500 eV and Γ. They were interpolated to 4×4×4 wavevectors, with the long-ranged forces of the Born charges. A mode's diffusivity sums its couplings to the others by the heat flux, and we gave that sum's delta function a Gaussian's standard deviation of 1.1 to 1.2 meV, which is four spacings of the lower half of the modes. The modes have Bose–Einstein statistics, and the structure is frozen at every temperature. Anharmonicity, the long free paths of sound waves, any electrons' heat and a film's interfaces are left out.", "known_error": "It usually reads low, and it failed its check on films. For about 55 bulk oxide glasses at room temperature, it gave a median 0.8 of the measured value, and 0.65 to 1.1 for eight in ten. About a quarter of those were measured as diffusivities, which we multiplied by our own heat capacities. For 19 oxide and nitride films the median was 0.8 too, but that range was 0.5 to 1.6, and it predicted the changes between one laboratory's films no better than assuming none. In–Zn and In–Ga–Zn oxides read 0.45 to 0.75, and no oxide of Hf or Zr could be checked. Other temperatures are nearly unchecked, and the cold values can be much lower still, as Si₃N₄'s was at 100 K.", "numerical_tests": "In tests on three to fourteen oxide cells each, other k-points, a higher cutoff or HSE06 moved the value at 300 K by under 2%. Twice the atoms moved Al₂O₃'s by 2%, and SiO₂'s by −1 ± 8%. VASP's force constants, with our own sum, agreed within 3% in two cells.", "at_300_k_w_per_m_k": 0.822, "its_standard_error_over_the_cells": 0.02, "by_cell_at_300_k_w_per_m_k": {"1": 0.836, "2": 0.892, "3": 0.748, "4": 0.835, "5": 0.829, "6": 0.793}, "thermal_diffusivity_at_300_k_mm2_per_s": 0.348, "by_temperature_w_per_m_k": {"100 K": 0.395, "150 K": 0.553, "200 K": 0.671, "250 K": 0.758, "300 K": 0.822, "400 K": 0.905, "500 K": 0.953, "600 K": 0.982}}, "minimum_thermal_conductivity": {"method": "Cahill and Pohl's formula, for comparison, with the speeds of sound from Voigt's averages of VASP's r²SCAN+rVV10 elastic constants. For those a learned potential proposed how the ions follow a strain.", "known_error": "For about 75 oxides and nitrides, the value at 300 K was a median 1.0 times the measured one, and 0.7 to 1.6 for eight in ten. Such cells' Young's moduli average about a fifth under the measured ones, so the speeds are probably a tenth low.", "longitudinal_and_transverse_speeds_km_per_s": [5.02, 2.67], "at_300_k_w_per_m_k": 0.95, "at_high_temperature_w_per_m_k": 1.1}, "thermodynamics": {"method": "Our harmonic sums over the same r²SCAN+rVV10 modes of our DFT code, at constant volume.", "known_error": "They weren't checked against measurements. They leave out anharmonicity, expansion, the glass transition and the configurational entropy.", "heat_capacity_j_per_g_k": {"100 K": 0.147, "150 K": 0.226, "200 K": 0.289, "250 K": 0.338, "300 K": 0.374, "400 K": 0.423, "500 K": 0.452, "600 K": 0.469}, "vibrational_entropy_at_300_k_j_per_k_and_mole_of_atoms": 18.4, "zero_point_energy_mev_per_atom": 74.6}, "vibrations": {"method": "Our sums over the same harmonic r²SCAN+rVV10 modes and Allen–Feldman diffusivities of our DFT code, with the cells pooled. A participation ratio is 1 where all atoms share a mode's energy equally.", "known_error": "They weren't checked against measurements. In four cells of various glasses, VASP's wavenumbers agreed within about 5 cm⁻¹ (root mean square). So small a cell describes the lowest band poorly, and overstates a localised mode's participation ratio.", "columns": ["per cent of the modes", "their mean diffusivity in mm²/s", "per cent of the conductivity at 300 K", "their mean participation ratio at Γ", "per cent of the infrared intensity at Γ, by the Born charges of every cell"], "by_wavenumber_per_cm": {"0 to 100": [8.1, 0.603, 19.2, 0.23, 0.8], "100 to 200": [16.2, 0.39, 24.0, 0.34, 4.3], "200 to 300": [16.4, 0.341, 19.7, 0.41, 12.8], "300 to 400": [14.0, 0.305, 13.5, 0.4, 16.5], "400 to 500": [12.8, 0.264, 9.2, 0.33, 15.8], "500 to 600": [10.4, 0.243, 5.8, 0.27, 18.5], "600 to 700": [8.2, 0.271, 4.2, 0.24, 16.2], "700 to 800": [6.3, 0.282, 2.6, 0.23, 7.9], "800 to 900": [4.7, 0.251, 1.4, 0.18, 4.3], "900 to 1000": [2.6, 0.137, 0.3, 0.08, 2.7], "1000 to 1100": [0.2, 0.046, 0.0, 0.04, 0.2]}}, "dielectric_response": {"method": "Perturbation theory in r²SCAN+rVV10 by our DFT code, on a shifted 2×2×2 mesh, with the ions' part from the harmonic modes at Γ. One soft mode can dominate that part in a cell, so these are medians over every cell.", "known_error": "These weren't themselves checked against measurements. In 356 oxide cells both constants were a median 2% above those of a method in VASP, whose static constant erred by about 25% against measured oxides. That one was 1.6 to 1.8 times too high for five of nine films with much La or Zr, and only 0.4 to 0.6 of the four highest measured constants, those of Nb₂O₅, SrTa₂O₆, LaLuO₃ and a bismuth borate.", "electronic_dielectric_constant": 4.16, "static_dielectric_constant": 18.5, "mean_born_charges_e": {"Al": 3.14, "O": -2.37, "Ta": 5.83, "Zr": 5.18}}, "run_times": ["r²SCAN+rVV10 relaxation, perturbation theory with a field and Allen–Feldman sums in our DFT code, 6 runs (99 to 103 atoms): 461 to 750 s each on 16 vCPUs (AMD EPYC)."]}